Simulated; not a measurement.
{"formula": "Pd", "space_group": "I4/mmm", "property": "band gap", "method": {"name": "HSE06, without phonons or spin–orbit coupling", "program": "dft", "known_error": "In our tests HSE06 closed several narrow gaps, of up to 0.3 eV, and an optical one of 0.75 eV. A zero can also be false where the real crystal has a lower symmetry."}, "caution": "The crystal's structure or ground state is in some doubt; see the notes after the results.", "structure": {"cell": {"a": 3.226, "c": 2.891}, "sites": [["Pd", "2a", 0, 0, 0]], "relaxed_in": "r²SCAN", "starting_structure": "a calculated one from the Alexandria database"}, "values": {"band_gap_eV": 0.0}, "measured": ["Measured on Pd (phase not stated): band gap 0 eV (a metal, no gap).", "Measured on Pd (Fm-3m): band gap 0 eV (a metal, no gap)."], "ground_state": {"method": "r²SCAN", "program": "dft", "energy_above_hull_meV_per_atom": 50, "band_gap_eV": 0.0, "magnetic_order": "none"}, "notes_on_the_results": {"notes": ["The remaining notes are on the crystal's structure and ground state.", "Another structure of this formula, a measured one (COD 9008478) in space group Fm-3m, lies 49 meV per atom below the crystal."]}, "run_times": {"this_property": ["HSE06 single point with band energies (1 atom, 10×10×10 k-mesh, bands at 7 k-points): 6 s on 16 vCPUs (AMD EPYC)."]}}